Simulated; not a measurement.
{"film": "hydrogenated amorphous silicon carbonitride (SiCN:H) with 39% H", "gas": "HCl", "bond": "Si–N", "reaction": "Si–N + HCl → Si–Cl + H–N", "method": "Plane-wave PAW DFT in VASP 6.6.1, at Γ, in fixed periodic cells with one molecule and no spin. The learned potential PET-MAD, with D3(BJ), proposed paths from each bond's roomiest sides, chose the bonds that DFT repeats, and chose the optimiser's steps. r²SCAN+rVV10 converged every minimum and saddle on its own forces at 400 eV, and relaxed down both sides of each saddle. Vibrations, and the energies that an outcome or a doubt quotes, are also at those settings. The other energies are single points at those structures, at 600 eV and with harder PAW datasets for most non-metals, in r²SCAN+rVV10, r²SCAN, rev-vdW-DF2 and PBE0-D3(BJ), of which the last three may prefer other structures. The top and the products were also tried as a triplet and with opposed spins, in r²SCAN+rVV10.", "cells": "The film is modelled by 5 periodic cells, with no surface, which were chosen from 12 for a low energy and a wide gap. Each was built from chosen groups, with no dangling bond, by Wooten, Winer and Weaire's bond switching on our own rough springs, at a chosen 1.9 g/cm³, so its chemistry is assumed, and a deposited film has more defects. The learned potential PET-MAD-S 1.6 then relaxed each, with or without a brief anneal, and kept whichever of 50 or more local disturbances lowered it, and r²SCAN+rVV10 relaxed it to zero stress. This record uses 3 of them, with their atoms relaxed again in VASP.", "atoms_in_a_cell": {"Si": 36, "N": 22, "C": 28, "H": 54}, "check_against_measurements": "These reactions missed our check against the literature, which is thin, and covers only H₂O and H₂ at Si–O, Ge–O, Si–Si and Si–N. With zero-point energies, r²SCAN+rVV10's lowest energies of reaction were 0.5 to 1.6 eV under four measured enthalpies, in silica, a sodium silicate and amorphous silicon, with one sign right. That mean error of 1.1 eV, or 530% of their size, misses both our first mark of 35% and the looser 0.3 eV that replaced it. Looking afterwards, we found each measured value between our lowest and typical ones, so these quickly made cells' most strained bonds are probably weaker than those that such measurements see. Only two of three measured orders were right, as H₂ came out harder to free from silicon than from its nitride. Two barriers met their mark of 25% on average, which says little: H₂'s release from silicon was 36% too high, and SiO₂'s typical barrier for H₂O matched a value that a model only extrapolates from the growth of cracks.", "known_errors": "In 14 such reactions of small molecules, all four functionals put the top too low against CCSD(T), by 0.16 to 0.23 eV on average (12 to 18%). So their agreement doesn't bound the error, and a rate may be 10³ to 10⁴ times too high at 25 °C, though tunnelling would raise the true one. Their energies of reaction were 0.03 to 0.05 eV off (4 to 8%). At 26 bonds in films, none of them a sulphide or selenide, our second DFT code agreed in r²SCAN+rVV10 to about 0.01 eV (1 to 2%). So did a 2×2×2 mesh, but for In₂O₃ and silicon's Si–Si, where it was 0.05 to 0.08 eV higher (3 to 13%). The search can miss the molecule's lowest pose near a bond, which leaves a barrier too low. The rest is by the learned potential. In a cell twice as wide, tops moved by 0.05 eV on average (3%) and products by 0.08 eV (13%), mostly down. The choice of random bonds leaves a typical value unsure by about 0.2 eV (11% of a top, and 27% of an energy of reaction), and a lowest value depends on these cells' few most strained bonds. In eight cases of silicon's compounds with no metal, a search with twice the effort moved no lowest or median top or energy of reaction by over 0.07 eV (7% of their mean size).", "definitions": "The molecule H–Y splits across one of the film's bonds M–X, to give M–Y and X–H. Here M is Si, X is N, and Y is the molecule's Cl. Energies over the free gas include the strain of making room in a cell of fixed volume, which a surface would spare, and which can outweigh the bonds' own energies in a dense film or for a large molecule. The molecule reacts alone, inside the film. A second molecule, a surface, a charge or a radical can lower the barrier greatly. Other reactions, as where H goes to an atom that isn't bonded to M, weren't searched, and may be easier or end lower. These products too may lie lower once they have moved further apart. The top is the path's highest saddle, and the barrier counts from the lowest minimum found before it, which is usually the intact molecule near the bond or bound to M. Its way through the film to that minimum isn't included, and may be the slower step. The potential also proposed other forms of the molecule and of the products near the path's two ends, and the ways between those and the path weren't followed. The energy of reaction is that of the products' lowest form found. Where the film relaxed lower once the gas was taken away, energies count from that. Rates are for one bond, by harmonic transition-state theory, with no tunnelling or back reaction. Only the molecule, M, X and X's own H vibrate, none more softly than 60 cm⁻¹. A prefactor goes with the barrier as given, and so holds the zero-point term. The rate at 1 bar is the rate once there times the chance that a molecule is there, in equilibrium with an ideal gas, and free energies have each gas at 1 bar. The film needn't last at these temperatures.", "search": "The cells have 174 such bonds. The potential searched 24 at random, and 24 more whose tops or products were their cell's lowest in a quicker look at the rest. At the random ones it found products that didn't last at 12, a saddle at 5, no path at 5, the molecule splitting at another bond first at 1 and other bonds reacting too or instead at 1. Those counts aren't DFT's.", "summary_eV": {"the lowest top over the free gas": {"note": "Of the 5 bonds studied, the molecule falls apart with no barrier once it's put there at 1. The lowest start with no barrier lies about 0.5 eV under the free gas, in r²SCAN+rVV10."}, "the barrier at the bond with the lowest top": {"note": "Of the 5 bonds studied, the molecule falls apart with no barrier once it's put there at 1."}, "the lowest energy of reaction": {"r²SCAN+rVV10": -1.7, "r²SCAN": -1.47, "rev-vdW-DF2": -1.45, "PBE0-D3(BJ)": -1.7}, "a typical top over the free gas": {"r²SCAN+rVV10": 0.62, "r²SCAN": 0.88, "rev-vdW-DF2": 0.57, "PBE0-D3(BJ)": 0.63, "note": "It's over 3 bonds. The potential found a path of this reaction's own at only 5 of 24 random bonds. A doubt at one of them: The path's stretches weren't all joined by saddles' own descents, so it may have a further hump."}, "a typical barrier": {"r²SCAN+rVV10": 1.04, "r²SCAN": 1.07, "rev-vdW-DF2": 0.98, "PBE0-D3(BJ)": 1.05, "note": "It's over 3 bonds. The potential found a path of this reaction's own at only 5 of 24 random bonds. At 1 of them it counts from a minimum at which the reaction has already begun. A doubt at one of them: The path's stretches weren't all joined by saddles' own descents, so it may have a further hump."}, "a typical energy of reaction": {"r²SCAN+rVV10": -0.59, "r²SCAN": -0.35, "rev-vdW-DF2": -0.46, "PBE0-D3(BJ)": -0.62, "note": "It's over 3 bonds. The potential found a path of this reaction's own at only 5 of 24 random bonds."}}, "methods_agree_on": {"the sign of the lowest energy of reaction": true, "the sign of a typical energy of reaction": true, "the order of the bonds' tops": true, "the order of their energies of reaction": true}, "bonds": [{"cell": 1, "atoms_M_and_X": [11, 41], "chosen_for": "being typical", "outcome": "The path has 2 saddles. The lowest minimum before its top is no longer the intact molecule. With the rest of the film held, the reacting atoms have no unstable vibration at the top, so their softest stands in for it, and any rate is rougher.", "over_the_free_gas_and_the_bare_film_eV": {"before the top": {"r²SCAN+rVV10": -0.51, "r²SCAN": -0.25, "rev-vdW-DF2": -0.49, "PBE0-D3(BJ)": -0.51}, "top": {"r²SCAN+rVV10": 0.31, "r²SCAN": 0.58, "rev-vdW-DF2": 0.27, "PBE0-D3(BJ)": 0.29}, "products": {"r²SCAN+rVV10": -0.79, "r²SCAN": -0.52, "rev-vdW-DF2": -0.61, "PBE0-D3(BJ)": -0.86}}, "barrier_eV": {"r²SCAN+rVV10": 0.81, "r²SCAN": 0.83, "rev-vdW-DF2": 0.76, "PBE0-D3(BJ)": 0.8}, "r²SCAN+rVV10": {"zero-point_energies_to_add_eV": {"before the top": 0.14, "top": 0.13, "products": 0.16}, "each_step's_start,_saddle_and_end_over_the_path's_start,_at_the_search's_settings,_eV": [[0.0, 0.28, -0.04], [-0.04, 0.79, -0.31]], "bare_film": {"M's_neighbours_Å": "N 1.71, N 1.77, N 1.78, C 1.86", "X's_neighbours_Å": "Si 1.74, Si 1.75, Si 1.77", "angles_at_X_from_M_degrees": [118, 122], "distances_Å": {"M–X": 1.77}, "Bader_charges": {"M": 3.03, "X": -2.31}, "gap_at_Γ_eV": {"r²SCAN+rVV10": 3.94, "PBE0-D3(BJ)": 5.49}}, "before the top": {"distances_Å": {"M–X": 1.93, "M–Y": 3.71, "Y–H": 2.16, "X–H": 1.06}, "Bader_charges": {"M": 2.99, "X": -2.06, "Y": -0.78, "H": 0.48}, "gap_at_Γ_eV": {"r²SCAN+rVV10": 4.05, "PBE0-D3(BJ)": 5.62}}, "top": {"distances_Å": {"M–X": 2.19, "M–Y": 2.52, "Y–H": 3.29, "X–H": 1.03}, "Bader_charges": {"M": 2.85, "X": -1.97, "Y": -0.76, "H": 0.44}, "gap_at_Γ_eV": {"r²SCAN+rVV10": 4.08, "PBE0-D3(BJ)": 5.66}}, "products": {"distances_Å": {"M–X": 3.47, "M–Y": 2.11, "Y–H": 4.16, "X–H": 1.02}, "Bader_charges": {"M": 2.98, "X": -2.03, "Y": -0.79, "H": 0.48}, "Y's_neighbours_Å": "Si 2.11", "gap_at_Γ_eV": {"r²SCAN+rVV10": 4.1, "PBE0-D3(BJ)": 5.67}}, "atoms_about_M_at_the_top_Å": "Si(M) 0.00 0.00 0.00; N -0.96 -0.51 -1.37; N -0.49 -1.34 1.06; C 0.78 1.04 1.33; N(X) 1.76 -0.10 -1.31; H -1.29 0.34 -1.83; H -1.36 -1.72 0.68; H -0.06 1.37 1.96; H 1.46 0.43 1.94; H(H) 1.19 -0.08 -2.17; H 1.29 1.92 0.97; Cl(Y) -0.71 2.26 -0.84; Si 2.64 -1.68 -1.19; Si 2.87 1.32 -1.33; H 2.06 2.53 -1.45; N 1.53 -3.01 -1.32; H -3.30 1.11 -1.12; N 3.47 -1.46 0.30; N 3.77 1.23 0.12; H -0.15 -0.39 -4.16; N 3.88 -1.71 -2.37; N 4.01 1.15 -2.66; H 1.98 -2.03 -4.19", "rates": {"25 °C": {"log10_prefactor_per_s": 12.4, "log10_rate_once_there_per_s": -1.3, "log10_rate_at_1_bar_per_s": -2.3, "its_range_over_the_methods": [-6.8, -1.6], "free_energy_of_reaction_eV": -0.19}, "400 °C": {"log10_prefactor_per_s": 12.5, "log10_rate_once_there_per_s": 6.4, "log10_rate_at_1_bar_per_s": 1.8, "its_range_over_the_methods": [-0.2, 2.1], "free_energy_of_reaction_eV": 0.4}, "900 °C": {"log10_prefactor_per_s": 12.5, "log10_rate_once_there_per_s": 9.0, "log10_rate_at_1_bar_per_s": 3.3, "its_range_over_the_methods": [2.2, 3.5], "free_energy_of_reaction_eV": 1.16}}}}, {"cell": 1, "atoms_M_and_X": [16, 51], "chosen_for": "a low top", "outcome": "Once put beside the bond, the molecule falls apart with no barrier. It was let go from a structure that the potential had relaxed with the molecule held together, which is no minimum, and which r²SCAN+rVV10 at 400 eV puts about 0.5 eV under the free gas. M and X stay bonded in the products.", "over_the_free_gas_and_the_bare_film_eV": {"products": {"r²SCAN+rVV10": -0.9, "r²SCAN": -0.64, "rev-vdW-DF2": -0.82, "PBE0-D3(BJ)": -0.97}}, "r²SCAN+rVV10": {"zero-point_energies_to_add_eV": {"products": 0.2}, "bare_film": {"M's_neighbours_Å": "N 1.77, N 1.80, C 1.89, C 1.92", "X's_neighbours_Å": "H 1.02, Si 1.77, Si 1.78", "angles_at_X_from_M_degrees": [116, 118], "distances_Å": {"M–X": 1.77}, "Bader_charges": {"M": 2.87, "X": -1.93}, "gap_at_Γ_eV": {"r²SCAN+rVV10": 3.94, "PBE0-D3(BJ)": 5.49}}, "products": {"distances_Å": {"M–X": 2.08, "M–Y": 2.26, "Y–H": 2.51, "X–H": 1.03}, "Bader_charges": {"M": 2.84, "X": -1.65, "Y": -0.76, "H": 0.45}, "Y's_neighbours_Å": "Si 2.26", "gap_at_Γ_eV": {"r²SCAN+rVV10": 4.0, "PBE0-D3(BJ)": 5.56}}, "atoms_about_M_in_the_products_Å": "Si(M) 0.00 0.00 0.00; N 0.95 0.76 1.35; C 0.75 0.56 -1.67; C -1.78 0.70 -0.39; N(X) -0.88 -1.17 1.48; Cl(Y) 0.95 -2.02 -0.35; H 0.03 1.27 -2.09; H -2.38 -0.19 -0.56; H(H) -0.03 -1.55 1.91; H -1.29 -1.98 1.01; Si -1.93 -0.52 2.80; H 2.79 -1.12 1.68; H -3.19 -1.89 0.67; C -0.96 0.93 3.59; H 2.83 -1.94 -2.40; H -1.00 -4.15 -0.64; H 1.16 -0.99 4.33; H 2.31 -2.14 3.62; H -1.54 -4.04 2.11; C -2.58 -2.10 3.66", "rates": {"25 °C": {"free_energy_of_reaction_eV": -0.27}, "400 °C": {"free_energy_of_reaction_eV": 0.31}, "900 °C": {"free_energy_of_reaction_eV": 1.08}}}}, {"cell": 1, "atoms_M_and_X": [27, 53], "chosen_for": "a low top", "outcome": "The path has 2 saddles.", "over_the_free_gas_and_the_bare_film_eV": {"before the top": {"r²SCAN+rVV10": -0.39, "r²SCAN": -0.18, "rev-vdW-DF2": -0.38, "PBE0-D3(BJ)": -0.39}, "top": {"r²SCAN+rVV10": -0.16, "r²SCAN": 0.08, "rev-vdW-DF2": -0.15, "PBE0-D3(BJ)": -0.15}, "products": {"r²SCAN+rVV10": -1.66, "r²SCAN": -1.42, "rev-vdW-DF2": -1.5, "PBE0-D3(BJ)": -1.68}}, "barrier_eV": {"r²SCAN+rVV10": 0.24, "r²SCAN": 0.26, "rev-vdW-DF2": 0.23, "PBE0-D3(BJ)": 0.24}, "r²SCAN+rVV10": {"zero-point_energies_to_add_eV": {"before the top": 0.04, "top": 0.06, "products": 0.16}, "top's_imaginary_wavenumber_with_the_rest_of_the_film_held_per_cm": 46, "each_step's_start,_saddle_and_end_over_the_path's_start,_at_the_search's_settings,_eV": [[0.0, 0.24, -0.15], [-0.09, 0.13, -1.24]], "bare_film": {"M's_neighbours_Å": "H 1.49, N 1.77, C 1.85, C 1.89", "X's_neighbours_Å": "H 1.02, Si 1.74, Si 1.77", "angles_at_X_from_M_degrees": [114, 121], "distances_Å": {"M–X": 1.77}, "Bader_charges": {"M": 2.83, "X": -1.95}, "gap_at_Γ_eV": {"r²SCAN+rVV10": 3.94, "PBE0-D3(BJ)": 5.49}}, "before the top": {"distances_Å": {"M–X": 1.76, "M–Y": 3.89, "Y–H": 1.31, "X–H": 3.44}, "Bader_charges": {"M": 2.84, "X": -1.94, "Y": -0.38, "H": 0.32}, "Y's_neighbours_Å": "H 1.31", "gap_at_Γ_eV": {"r²SCAN+rVV10": 3.95, "PBE0-D3(BJ)": 5.54}}, "top": {"distances_Å": {"M–X": 1.81, "M–Y": 3.31, "Y–H": 1.37, "X–H": 1.74}, "Bader_charges": {"M": 2.81, "X": -1.9, "Y": -0.48, "H": 0.39}, "gap_at_Γ_eV": {"r²SCAN+rVV10": 4.05, "PBE0-D3(BJ)": 5.62}}, "products": {"distances_Å": {"M–X": 4.09, "M–Y": 2.12, "Y–H": 2.81, "X–H": 1.02}, "Bader_charges": {"M": 2.75, "X": -1.61, "Y": -0.77, "H": 0.41}, "Y's_neighbours_Å": "Si 2.12", "gap_at_Γ_eV": {"r²SCAN+rVV10": 4.06, "PBE0-D3(BJ)": 5.63}}, "atoms_about_M_at_the_top_Å": "Si(M) 0.00 0.00 0.00; H -1.13 -0.95 -0.09; N(X) -0.03 0.94 -1.55; C 1.63 -0.83 -0.24; C -0.34 0.98 1.55; H -1.18 1.49 1.05; H 1.45 -1.56 -1.05; H -0.95 1.33 -1.76; H(H) -0.41 -0.56 -2.35; H 1.93 -1.41 0.63; H -2.55 1.03 -0.26; Si 1.27 2.16 -1.80; C 1.43 2.97 -0.06; Cl(Y) -0.88 -1.82 -2.62; H -1.99 2.61 -0.85; C 2.84 1.28 -2.33; H 1.82 -1.68 -3.41; H -1.05 1.51 -4.15; N 0.96 3.34 -3.03; H 0.77 -0.74 -4.50; C 1.81 -1.02 -4.29; H -2.52 -1.63 -4.30", "rates": {"25 °C": {"log10_prefactor_per_s": 11.4, "log10_rate_once_there_per_s": 7.4, "log10_rate_at_1_bar_per_s": 6.7, "its_range_over_the_methods": [2.9, 6.7], "free_energy_of_reaction_eV": -1.07}, "400 °C": {"log10_prefactor_per_s": 11.3, "log10_rate_once_there_per_s": 9.5, "log10_rate_at_1_bar_per_s": 5.7, "its_range_over_the_methods": [3.9, 5.7], "free_energy_of_reaction_eV": -0.51}, "900 °C": {"log10_prefactor_per_s": 11.2, "log10_rate_once_there_per_s": 10.2, "log10_rate_at_1_bar_per_s": 5.4, "its_range_over_the_methods": [4.4, 5.4], "free_energy_of_reaction_eV": 0.21}}}, "doubts": ["Some of these results are doubtful; see the notes after them."], "notes_on_the_results": {"doubts": ["The path's stretches weren't all joined by saddles' own descents, so it may have a further hump."]}}, {"cell": 1, "atoms_M_and_X": [31, 37], "chosen_for": "being typical", "outcome": "The path has 2 saddles. With the rest of the film held, the reacting atoms have no unstable vibration at the top, so their softest stands in for it, and any rate is rougher.", "over_the_free_gas_and_the_bare_film_eV": {"before the top": {"r²SCAN+rVV10": -0.4, "r²SCAN": -0.19, "rev-vdW-DF2": -0.4, "PBE0-D3(BJ)": -0.41}, "top": {"r²SCAN+rVV10": 1.11, "r²SCAN": 1.37, "rev-vdW-DF2": 0.98, "PBE0-D3(BJ)": 1.14}, "products": {"r²SCAN+rVV10": 0.71, "r²SCAN": 0.94, "rev-vdW-DF2": 0.69, "PBE0-D3(BJ)": 0.7}}, "barrier_eV": {"r²SCAN+rVV10": 1.51, "r²SCAN": 1.56, "rev-vdW-DF2": 1.38, "PBE0-D3(BJ)": 1.54}, "r²SCAN+rVV10": {"zero-point_energies_to_add_eV": {"before the top": 0.03, "top": 0.12, "products": 0.14}, "each_step's_start,_saddle_and_end_over_the_path's_start,_at_the_search's_settings,_eV": [[0.0, 0.25, 0.06], [0.06, 1.53, 1.13]], "bare_film": {"M's_neighbours_Å": "N 1.77, C 1.85, C 1.86, C 1.88", "X's_neighbours_Å": "Si 1.72, Si 1.73, Si 1.77", "angles_at_X_from_M_degrees": [113, 119], "distances_Å": {"M–X": 1.77}, "Bader_charges": {"M": 2.87, "X": -2.33}, "gap_at_Γ_eV": {"r²SCAN+rVV10": 3.94, "PBE0-D3(BJ)": 5.49}}, "before the top": {"distances_Å": {"M–X": 1.76, "M–Y": 5.49, "Y–H": 1.29, "X–H": 5.05}, "Bader_charges": {"M": 2.87, "X": -2.33, "Y": -0.33, "H": 0.32}, "Y's_neighbours_Å": "H 1.29", "gap_at_Γ_eV": {"r²SCAN+rVV10": 3.93, "PBE0-D3(BJ)": 5.51}}, "top": {"distances_Å": {"M–X": 2.45, "M–Y": 2.53, "Y–H": 1.94, "X–H": 1.04}, "Bader_charges": {"M": 2.59, "X": -2.0, "Y": -0.7, "H": 0.47}, "gap_at_Γ_eV": {"r²SCAN+rVV10": 3.21, "PBE0-D3(BJ)": 4.79}}, "products": {"distances_Å": {"M–X": 3.3, "M–Y": 2.14, "Y–H": 2.15, "X–H": 1.02}, "Bader_charges": {"M": 2.73, "X": -2.01, "Y": -0.76, "H": 0.45}, "Y's_neighbours_Å": "Si 2.14", "gap_at_Γ_eV": {"r²SCAN+rVV10": 3.78, "PBE0-D3(BJ)": 5.36}}, "atoms_about_M_at_the_top_Å": "Si(M) 0.00 0.00 0.00; C -0.70 -1.57 0.75; C -0.63 1.24 1.28; C 1.88 0.23 0.10; H 0.15 -1.86 1.41; H 2.10 1.21 -0.35; N(X) -1.92 0.05 -1.52; H -0.05 2.17 1.18; H 2.40 -0.52 -0.50; Cl(Y) 0.72 -0.14 -2.42; H 2.26 0.21 1.12; H(H) -1.21 -0.05 -2.27; H -0.23 2.57 -2.21; C -1.05 2.85 -1.54; Si -2.48 1.69 -1.62; Si -2.87 -1.41 -1.58; N -1.80 -2.77 -1.68; H -3.61 -1.41 -0.29; C -3.47 2.05 -0.07; H 1.17 -2.77 -3.24; N -3.21 2.06 -3.18; H -0.95 1.80 -4.54; C -4.09 -1.39 -2.97; H 0.49 -0.98 -5.28", "rates": {"25 °C": {"log10_prefactor_per_s": 9.9, "log10_rate_once_there_per_s": -15.6, "log10_rate_at_1_bar_per_s": -15.9, "its_range_over_the_methods": [-19.9, -13.7], "free_energy_of_reaction_eV": 1.28}, "400 °C": {"log10_prefactor_per_s": 10.5, "log10_rate_once_there_per_s": -0.8, "log10_rate_at_1_bar_per_s": -4.1, "its_range_over_the_methods": [-6.0, -3.1], "free_energy_of_reaction_eV": 1.84}, "900 °C": {"log10_prefactor_per_s": 10.6, "log10_rate_once_there_per_s": 4.1, "log10_rate_at_1_bar_per_s": -0.1, "its_range_over_the_methods": [-1.2, 0.5], "free_energy_of_reaction_eV": 2.57}}}}, {"cell": 2, "atoms_M_and_X": [11, 45], "chosen_for": "low products and being typical", "outcome": "The path has 3 saddles.", "over_the_free_gas_and_the_bare_film_eV": {"before the top": {"r²SCAN+rVV10": -0.37, "r²SCAN": -0.12, "rev-vdW-DF2": -0.33, "PBE0-D3(BJ)": -0.36}, "top": {"r²SCAN+rVV10": 0.44, "r²SCAN": 0.69, "rev-vdW-DF2": 0.47, "PBE0-D3(BJ)": 0.45}, "products": {"r²SCAN+rVV10": -1.7, "r²SCAN": -1.47, "rev-vdW-DF2": -1.45, "PBE0-D3(BJ)": -1.7}}, "barrier_eV": {"r²SCAN+rVV10": 0.8, "r²SCAN": 0.81, "rev-vdW-DF2": 0.8, "PBE0-D3(BJ)": 0.82}, "r²SCAN+rVV10": {"zero-point_energies_to_add_eV": {"before the top": 0.02, "top": 0.0, "products": 0.16}, "top's_imaginary_wavenumber_with_the_rest_of_the_film_held_per_cm": 990, "each_step's_start,_saddle_and_end_over_the_path's_start,_at_the_search's_settings,_eV": [[0.0, 0.81, -0.45], [-0.45, -0.32, -0.39], [-0.39, -0.29, -1.32]], "bare_film": {"M's_neighbours_Å": "N 1.71, N 1.73, N 1.73, N 1.79", "X's_neighbours_Å": "Si 1.73, Si 1.73, Si 1.79", "angles_at_X_from_M_degrees": [112, 127], "distances_Å": {"M–X": 1.79}, "Bader_charges": {"M": 3.08, "X": -2.32}, "gap_at_Γ_eV": {"r²SCAN+rVV10": 3.89, "PBE0-D3(BJ)": 5.46}}, "before the top": {"distances_Å": {"M–X": 1.79, "M–Y": 3.96, "Y–H": 1.29, "X–H": 5.08}, "Bader_charges": {"M": 3.09, "X": -2.32, "Y": -0.32, "H": 0.31}, "Y's_neighbours_Å": "H 1.29", "gap_at_Γ_eV": {"r²SCAN+rVV10": 3.9, "PBE0-D3(BJ)": 5.48}}, "top": {"distances_Å": {"M–X": 1.78, "M–Y": 3.19, "Y–H": 1.65, "X–H": 3.42}, "Bader_charges": {"M": 3.08, "X": -2.31, "Y": -0.65, "H": 0.46}, "gap_at_Γ_eV": {"r²SCAN+rVV10": 3.87, "PBE0-D3(BJ)": 5.44}}, "products": {"distances_Å": {"M–X": 3.32, "M–Y": 2.1, "Y–H": 4.36, "X–H": 1.01}, "Bader_charges": {"M": 3.08, "X": -2.04, "Y": -0.78, "H": 0.47}, "Y's_neighbours_Å": "Si 2.10", "gap_at_Γ_eV": {"r²SCAN+rVV10": 3.93, "PBE0-D3(BJ)": 5.47}}, "atoms_about_M_at_the_top_Å": "Si(M) 0.00 0.00 0.00; N 0.66 -0.97 1.20; N 1.22 0.40 -1.14; N(X) -0.89 1.22 0.95; N -1.32 -0.33 -1.17; H -0.85 -0.58 -2.06; H(H) -1.36 -1.59 -0.95; H 0.72 -1.98 1.16; Si -1.74 1.41 -1.67; Si 1.64 -0.06 2.32; N -0.45 2.51 -1.28; Si 1.10 1.98 -1.81; Si -0.52 2.82 0.41; H -1.60 -2.18 1.33; Si -1.12 1.27 2.68; Cl(Y) -0.53 -3.01 -0.91; H -3.13 -0.57 0.33; N 0.48 0.82 3.26; N 0.95 3.22 1.24; H 0.92 -1.73 -3.01; H -1.53 3.88 0.62; H -3.66 -2.45 -0.49; H -3.37 2.72 1.01; H -2.72 -3.03 -1.89; C -1.35 3.11 3.16; C -3.73 -2.85 -1.51", "rates": {"25 °C": {"log10_prefactor_per_s": 11.8, "log10_rate_once_there_per_s": -1.7, "log10_rate_at_1_bar_per_s": -2.1, "its_range_over_the_methods": [-6.2, -2.1], "free_energy_of_reaction_eV": -1.1}, "400 °C": {"log10_prefactor_per_s": 11.3, "log10_rate_once_there_per_s": 5.3, "log10_rate_at_1_bar_per_s": 2.2, "its_range_over_the_methods": [0.3, 2.2], "free_energy_of_reaction_eV": -0.52}, "900 °C": {"log10_prefactor_per_s": 11.2, "log10_rate_once_there_per_s": 7.7, "log10_rate_at_1_bar_per_s": 3.8, "its_range_over_the_methods": [2.7, 3.8], "free_energy_of_reaction_eV": 0.23}}}, "doubts": ["Some of these results are doubtful; see the notes after them."], "notes_on_the_results": {"doubts": ["The path's stretches weren't all joined by saddles' own descents, so it may have a further hump."]}}, {"cell": 2, "atoms_M_and_X": [11, 58], "chosen_for": "a low top", "no_result": "r²SCAN+rVV10 gave no result here. The products fell back."}], "run_times": ["r²SCAN+rVV10 relaxation of the film alone, in VASP, 3 runs (140 atoms): 214 to 271 s each on 16 vCPUs (AMD EPYC, Intel Xeon).", "a search for the reaction's paths with the learned potential PET-MAD and D3(BJ), 3 runs (142 atoms): 13,589 to 16,974 s each on 8 vCPUs (AMD EPYC).", "r²SCAN+rVV10 search for the saddle and its two sides, in VASP, with the learned potential PET-MAD choosing the steps, 6 runs (142 atoms): 1,063 to 4,493 s each on 16 vCPUs (AMD EPYC, Intel Xeon).", "r²SCAN+rVV10 relaxation of the products, in VASP, with the learned potential PET-MAD choosing the steps, 6 runs (142 atoms): 150 to 493 s each on 16 vCPUs (AMD EPYC, Intel Xeon).", "single points in r²SCAN+rVV10, then rev-vdW-DF2, then r²SCAN, then PBE0-D3(BJ), in VASP, 16 runs (2 to 142 atoms): 176 to 1,424 s each on 16 vCPUs (AMD EPYC, Intel Xeon).", "r²SCAN+rVV10 vibrations of the reacting atoms, by finite differences, in VASP, 18 runs (140 to 142 atoms): 596 to 2,406 s each on 16 vCPUs (AMD EPYC, Intel Xeon).", "r²SCAN+rVV10 single points with no spin, opposed spins and as a triplet, in VASP, 9 runs (142 atoms): 404 to 735 s each on 16 vCPUs (AMD EPYC, Intel Xeon).", "r²SCAN+rVV10 relaxation of the film once the gas is taken out, in VASP, with the learned potential PET-MAD choosing the steps, 5 runs (140 atoms): 141 to 266 s each on 16 vCPUs (AMD EPYC).", "r²SCAN+rVV10 relaxation and vibrations of the free gas, in VASP (2 atoms): 303 s on 16 vCPUs (Intel Xeon)."]}